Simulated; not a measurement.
{"formula": "Ba2PbB6O12", "space_group": "R-3", "property": "orbital make-up of the electronic states", "method": {"name": "r²SCAN, with Löwdin's projections of the states", "program": "our DFT code", "known_error": "In our tests on 61 crystals, our DFT code and VASP agreed within 0.05 eV on a centre and 1 point on a share nine times in ten, but another choice of orbitals often changes a share by 10 to 60% of itself, and typically moves a centre by 0.1 eV, or by 0.3 for an early metal's d and 0.7 for a metal's p."}, "notes": ["Our DFT code projects the states on free atoms' orbitals, made orthogonal by Löwdin's method, and our own script averages over energy, so counts and shares are approximate.", "A shell's centre is the mean energy of the middle 80% of its filled states, over all its element's atoms, and its marks are the means around their 10% and 90% points. Its count includes its share of the bonds, so a formally empty shell has one too.", "What a shell has below the lowest energy that is counted, as in the 2s bands of N, O and F, is left out, so its count can be short.", "Energies are from the valence-band top, and states are counted down to −12 eV, or −17 for Ba 5p and Pb 6s. A shell may have gaps between its marks, so its centre is a mean and needn't be a level. Weight in a distant band can pull a mark far out, and the centre too.", "The shares of the highest filled and the lowest empty state are means over any states that are degenerate with them. Those within 0.3 eV can differ, since a flatter band nearby can outweigh that state.", "The rest of the states lies in shells that aren't named, such as most elements' outer s, or in no orbital, as between the atoms. Most metals' empty p shells aren't projected on, so their neighbours' counts and shares take in part of that weight.", "The empty d shell of Ba is projected on for the shares, and not for the counts.", "The d shell of Ba is wide enough to take in part of the neighbours' states, so its weight in the filled states can be too high.", "These states are calculated without spin–orbit coupling, which would split Ba 5p and Pb 6p.", "The remaining notes are on the crystal's structure and ground state.", "The gap in r²SCAN is typically 20 to 30% too narrow, by our tests.", "With spin–orbit coupling a gap in r²SCAN is usually too narrow, so it needn't be nearer the real one than the gap without."], "values": {"filled_shells": {"Ba 5p": {"electrons_per_atom": 5.9, "centre_eV": -10.86, "lower_mark_eV": -11.0, "upper_mark_eV": -9.9}, "Pb 6s": {"electrons_per_atom": 1.9, "centre_eV": -4.99, "lower_mark_eV": -7.2, "upper_mark_eV": -0.2}, "Pb 6p": {"electrons_per_atom": 0.8, "centre_eV": -3.43, "lower_mark_eV": -5.4, "upper_mark_eV": -2.0}, "B 2p": {"electrons_per_atom": 1.1, "centre_eV": -5.61, "lower_mark_eV": -8.3, "upper_mark_eV": -2.8}, "O 2p": {"electrons_per_atom": 5.0, "centre_eV": -3.59, "lower_mark_eV": -7.9, "upper_mark_eV": -1.4}}, "shares_within_0.3_eV_of_the_valence_band_top_percent": {"O 2p": 66, "Pb 6s": 24, "B 2p": 3, "Ba 5d": 2, "the rest": 4}, "shares_within_0.3_eV_of_the_conduction_band_bottom_percent": {"Pb 6p": 45, "Ba 5d": 12, "O 2p": 7, "B 2p": 4, "the rest": 32}, "shares_of_the_highest_filled_state_percent": {"O 2p": 72, "Pb 6s": 23, "B 2p": 1, "the rest": 4}, "shares_of_the_lowest_empty_state_percent": {"Pb 6p": 47, "Ba 5d": 12, "O 2p": 7, "B 2p": 4, "the rest": 31}}, "structure": {"cell": {"a": 7.23, "c": 18.66}, "sites": [["Ba", "6c", 0, 0, 0.2033], ["Pb", "3a", 0, 0, 0], ["B", "18f", 0.0394, 0.2134, 0.5801], ["O", "18f", 0.0059, 0.2631, 0.9077], ["O", "18f", 0.0377, 0.2069, 0.4174]], "relaxed_in": "r²SCAN", "starting_structure": "a calculated one from the Materials Cloud three-dimensional crystals database, as copied in the data set Massive Atomic Diversity"}, "ground_state": {"method": "r²SCAN", "program": "our DFT code", "energy_above_hull_meV_per_atom": 10, "magnetic_order": "none"}, "notes_on_the_results": {"notes": ["The highest energy at which Ba 5p holds most of the states is −10.76 eV, and the next band begins 2.10 eV above that."]}, "run_times": {"this_property": ["Our DFT code, r²SCAN single point with density of states, 2 runs (21 atoms, 5×5×5 k-mesh, 10×10×10 k-mesh for the density of states): 24 to 25 s each on 16 vCPUs (AMD EPYC).", "Of these, the runs added for the analysis of the shells (methods run: r²SCAN) used 6.4 vCPU-minutes.", "Of these, the runs added for the analysis of the band edges (methods run: r²SCAN) used 6.7 vCPU-minutes.", "A calculation may also rest on runs that weren't added for it."]}}